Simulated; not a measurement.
{"formula": "FrGeAt3", "space_group": "R3m", "property": "spin–orbit splittings at the band edges", "method": {"name": "r²SCAN with spin–orbit coupling", "program": "dft", "known_error": "In our tests on 11 semiconductors with no atom heavier than tellurium, r²SCAN's split-off energies were typically 5% under the measured ones (in Carrier and Wei, arXiv:cond-mat/0403409), while its gaps are usually too narrow, and its spin splittings have had only one test against measurement (Sakano et al., arXiv:1205.3005)."}, "notes": ["The bands, and so the gap, were made self-consistent with spin–orbit coupling, with no atom moved.", "Coordinates of k are in the reciprocal axes of the conventional cell.", "The remaining notes are on the crystal's structure and ground state.", "Nearly all the compounds of At and Fr from which the hull is built are copies of like elements' compounds, so a missing competing phase is likelier than usual.", "Spin–orbit coupling, left out unless a result names it, is strong in At. In our r²SCAN tests it raised four astatides' formation energies by 0.2 eV per At atom, lowered KAtF₄'s by as much, and narrowed the astatides' gaps by up to 0.9 eV.", "The ground state's two gaps alone don't show whether spin–orbit coupling has inverted the bands.", "With spin–orbit coupling a gap in r²SCAN+rVV10 is usually too narrow, unless the bands are inverted, so it needn't be nearer the real one than the gap without."], "caution": "Some of these results are doubtful; see the notes after them.", "structure": {"cell": {"a": 8.539, "c": 10.837}, "sites": [["Fr", "3a", 0, 0, 0], ["Ge", "3a", 0, 0, 0.4598], ["At", "9b", 0.1678, 0.8322, 0.3323]], "relaxed_in": "r²SCAN+rVV10", "starting_structure": "a guess, made by putting other elements into another crystal's structure, with its cell estimated from like compounds, by learned potentials and a fit to DFT's volumes"}, "values": {"r²SCAN_gap_without_the_coupling_eV": 0.69, "r²SCAN_gap_with_the_coupling_eV": 0.25, "valence_top_at": "near k = (0.01, 0.01, 1.5)", "conduction_bottom_at": "near k = (0.02, 0.94, 0.5)", "valence_spin_splitting_meV": 21, "valence_spin_splitting_coefficient_α_eV_Å": 0.59, "conduction_spin_splitting_meV": 64}, "ground_state": {"method": "r²SCAN+rVV10", "program": "dft", "energy_above_hull_meV_per_atom": 0, "magnetic_order": "none"}, "notes_on_the_results": {"notes": ["In so narrow a gap the coupling may have inverted the bands, which this calculation doesn't check.", "r²SCAN's gap with the coupling, 0.25 eV, is well under HSE06's, 0.88, which can make the spin splittings many times too large.", "Without the coupling, neither edge is a threefold level that lies clear of the other bands, so no split-off energy is given.", "Spins at the valence edge: the band's two branches lie 21 meV apart. The edge lies 0.019 Å⁻¹ from the zone-boundary point k = (0, 0, 1.5), where time reversal makes them meet, and 7.1 meV higher than the band there. Near that point they part by 2αk, with a linear coefficient α of 0.59 eV Å across [0 0 1] and next to nothing along it. The spins circle round the point at right angles to k, in Rashba's pattern. Their component along any one axis makes up at most 50% of their squared length, with each direction of k weighted by its splitting squared. Rashba's pattern makes up 100% of the spins' squared length, with the same weights.", "Spins at the conduction edge: the band's two branches lie 64 meV apart. The edge lies 0.048 Å⁻¹ from the zone-boundary point k = (0, 0, 1.5), where time reversal makes them meet, and 65 meV lower than the band there. That is more than the splitting, so the edge has been moved by something else, and no linear coefficient describes it. Close to that point the band's branches part by 2αk, with α of 1.11 eV Å across [0 0 1] and next to nothing along it, which doesn't count as the edge's.", "The remaining notes are on the crystal's structure and ground state.", "At its size, the gap in r²SCAN+rVV10 is typically 20 to 40% too narrow, by our tests, and can be under half the real one."]}, "run_times": {"this_property": ["r²SCAN single point, 2 runs (5 atoms): 12 s (54 k-points) and 37 s (196 k-points) on 4 vCPUs (Intel Xeon).", "r²SCAN single point with band energies, 4 runs (5 atoms, 108 k-points): from 18 s (bands at 11 k-points) to 49 s (bands at 69 k-points) on 4 vCPUs (Intel Xeon), summing to 2.0 min.", "r²SCAN+SOC single point with band energies (5 atoms, 80 k-points, with a search for the band edges over many further k-points): 3.0 min on 16 vCPUs (Intel Xeon).", "Together these used 60 vCPU-minutes."]}}